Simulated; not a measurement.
{"formula": "NiV2Se4", "space_group": "C2/m", "property": "magnetic ordering temperature, exchange couplings and magnons", "method": {"name": "r²SCAN linear response, with a classical Monte Carlo", "program": "The DFT code and UppASD 6.0.2"}, "notes": ["The spins are turned slightly, with all the electrons free to relax, and the energy is mapped on E = −Σ J e·e over pairs of unit vectors, so a positive J favours parallel spins.", "The model leaves out anisotropy, which can hold a collinear order against a small gain.", "The Curie–Weiss temperature is much rougher than an ordering temperature, and can have the wrong sign where couplings compete.", "A coupling's neighbours are the number of such pairs that an atom of its first site has, on average.", "The remaining notes are on the crystal's structure and ground state.", "r²SCAN can give a metal moments that are too large, or that the real one lacks, and can choose the wrong order."], "caution": "Some of these results are doubtful; see the notes after them.", "values": {"neel_temperature_K": null, "mean_field_temperature_K": null, "curie_weiss_temperature_K": 349, "model_keeps_the_order": false, "magnon_bandwidth_meV": null, "mean_spins_with_what_they_induce_μB": {"Ni": 1.55, "V": 1.98}, "chief_couplings": [{"pair": "Ni–V", "distance_Å": 3.03, "neighbours": 1, "spins": "parallel", "J_meV": 8.0}, {"pair": "Ni–V", "distance_Å": 3.03, "neighbours": 1, "spins": "opposed", "J_meV": 2.8}, {"pair": "Ni–V", "distance_Å": 4.46, "neighbours": 2, "spins": "opposed", "J_meV": -8.7}, {"pair": "Ni–V", "distance_Å": 4.46, "neighbours": 2, "spins": "parallel", "J_meV": -3.4}, {"pair": "Ni–V", "distance_Å": 4.74, "neighbours": 2, "spins": "opposed", "J_meV": 5.3}, {"pair": "Ni–V", "distance_Å": 4.74, "neighbours": 2, "spins": "parallel", "J_meV": 3.1}, {"pair": "V–V", "distance_Å": 3.17, "neighbours": 2, "spins": "parallel", "J_meV": 65.8}, {"pair": "V–V", "distance_Å": 3.64, "neighbours": 2, "spins": "parallel", "J_meV": -6.3}, {"pair": "V–V", "distance_Å": 4.05, "neighbours": 2, "spins": "parallel", "J_meV": 5.4}, {"pair": "Ni–Ni", "distance_Å": 3.64, "neighbours": 2, "spins": "parallel", "J_meV": -8.0}, {"pair": "Ni–Ni", "distance_Å": 8.49, "neighbours": 4, "spins": "opposed", "J_meV": -7.1}]}, "structure": {"cell": {"a": 13.004, "b": 3.636, "c": 6.202, "beta": 116.37}, "sites": [["Ni", "2a", 0, 0, 0], ["V", "4i", 0.2585, 0, 0.2992], ["Se", "4i", 0.112, 0, 0.4474], ["Se", "4i", 0.3647, 0, 0.0211]], "relaxed_in": "r²SCAN", "starting_structure": "a measured one from the Crystallography Open Database"}, "ground_state": {"method": "r²SCAN", "program": "dft", "energy_above_hull_meV_per_atom": 15, "magnetic_order": "antiferromagnetic", "kind_of_order_is_decided_in_this_method": null}, "notes_on_the_results": {"notes": ["With all its spins parallel, the crystal lies 20 meV per spin above this order in r²SCAN, which is far more than in the model. So its spins don't follow the model, and none of these values can be relied on.", "In this calculation it is an insulator, with a gap of 0.10 eV. That is judged on a k-mesh, between whose points so narrow a gap may close.", "All of one atom's couplings add up to: Ni +26.5, V +134 meV. In such a sum each counts as positive where it favours this order. The model fades them out between 7 and 14 Å, and each sum is of the faded ones, though the chief couplings are given whole. Pairs that the crystal's symmetry relates have different couplings in this order, which no Heisenberg model on a rigid lattice would give. One cause may be that the order strains the cell, so that the pairs' lengths differ from those listed by up to 0.02 Å. The couplings are therefore averaged, and then add up to: Ni +10.4, V +126 meV. In the model, parallel spins lie 8.3 meV per spin above this order, with the structure held.", "Cooled in UppASD, the model ends in a spiral or canted state, 8.0 meV per spin below this order. That gain is 15.5% of the cooled state's energy. In that state the Ni–Ni pairs at 3.64 Å that are parallel in this order have a mean cosine of −0.50, and the Ni–V pairs at 4.46 Å that are parallel in this order have a mean cosine of −0.06. That is for the averaged couplings. With those that were calculated, a small turn lowers this order's energy.", "In a classical Monte Carlo (UppASD) the cooled state orders at 204 K, against 527 K in mean field. Since that state isn't the collinear order that was calculated, neither of its temperatures is given as a value. Couplings from small turns may not hold so far from the calculated order, so they suggest only that turning some spins would lower it.", "The response is on a k-mesh of 135 points, with a smearing of 0.05 eV. The DFT code warned that this smearing is too wide for a gap on that mesh, so the couplings may be far from those at 0 K. The DFT code warned that this mesh is coarse for partly filled bands, so the couplings may be far off.", "The remaining notes are on the crystal's structure and ground state.", "Whether the kind of order is decided isn't given, since it didn't pass our checks.", "Its volume ends 8% larger than in the measured structure from which it began, which is beyond the usual error.", "Learned potentials relaxed some other structures of this formula and put them higher, and DFT didn't calculate them, so one may still be lower.", "In its magnetic order, a distortion shifts atoms by up to 0.02 Å, which is averaged out in the structure that is given.", "The ground state's bands, in r²SCAN, touch or overlap only slightly, and that functional can close a real gap."]}, "run_times": {"this_property": ["r²SCAN single point (14 atoms, 60 k-points, spin-polarised, light settings): 2.0 min on 4 vCPUs (Intel Xeon).", "r²SCAN single point with exchange couplings (14 atoms, 135 k-points, spin-polarised): 5.6 min on 16 vCPUs (Intel Xeon).", "UppASD, classical Heisenberg Monte Carlo temperature scan with the model's ground state (6 spins and 806 couplings per cell, supercells of some thousands of spins): 4.4 min on 2 vCPUs (AMD EPYC).", "Together these used 1.8 vCPU-hours."]}}